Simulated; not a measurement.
{"formula": "Mn7F18", "space_group": "P-1", "property": "electric field gradients and quadrupole couplings", "method": {"name": "r²SCAN+U (U = 1.7 eV on Mn)", "program": "dft", "known_error": "In our tests on 74 crystals, none a known magnet or with a U, 83 quadrupole couplings lay typically 10% from the measured ones, but small ones can be far off, and in four salts with nearly degenerate d orbitals Fe's Mössbauer splittings were mostly 1.6 to 3 times too large."}, "notes": ["The gradients are for atoms at rest. Vzz is the tensor's principal value of largest size. A coupling is the size of eQVzz/h, for the isotope's tabulated quadrupole moment Q (Stone, IAEA, INDC(NDS)-0833, 2021). A site's number counts its element's sites in the structure's order.", "The gradients are those of the magnetic state, whose order, uneven filling of the orbitals or slight distortion can give a site a gradient or an asymmetry that the structure's symmetry forbids. Where it makes a site's atoms differ, the largest is given. An NQR line leaves out the hyperfine field of that order, which would split it.", "The remaining notes are on the crystal's structure and ground state.", "In our tests on five chlorides and bromides, the gap in r²SCAN with a U was up to 1.5 eV too narrow. We have tested no fluoride, whose gap may be several eV too narrow.", "r²SCAN+U can choose the wrong magnetic order, or give one to a crystal that really has none."], "caution": "Some of these results are doubtful; see the notes after them.", "values": {"sites": {"Mn1": {"Vzz_1e21_V_per_m2": -1.74, "asymmetry": 0.2, "Vzz_axis": "at 67° to its shortest bond (to F)", "isotope": "55Mn", "quadrupole_coupling_size_MHz": 13.9, "highest_NQR_line_MHz": 4.13}, "Mn2": {"Vzz_1e21_V_per_m2": -4.0, "asymmetry": 0.2, "Vzz_axis": "towards a neighbouring F", "isotope": "55Mn", "quadrupole_coupling_size_MHz": 31.9, "highest_NQR_line_MHz": 9.5}, "Mn3": {"Vzz_1e21_V_per_m2": -1.6, "asymmetry": 0.67, "Vzz_axis": "at 64° to its shortest bond (to F)", "isotope": "55Mn", "quadrupole_coupling_size_MHz": 12.7, "highest_NQR_line_MHz": 3.56}, "Mn4": {"Vzz_1e21_V_per_m2": -1.15, "asymmetry": 0.85, "Vzz_axis": "at 55° to its shortest bond (to F)", "isotope": "55Mn", "quadrupole_coupling_size_MHz": 9.19, "highest_NQR_line_MHz": 2.49}, "F1": {"Vzz_1e21_V_per_m2": 12.5, "asymmetry": 0.24}, "F2": {"Vzz_1e21_V_per_m2": 13.0, "asymmetry": 0.23}, "F3": {"Vzz_1e21_V_per_m2": 7.36, "asymmetry": 0.98}, "F4": {"Vzz_1e21_V_per_m2": 12.9, "asymmetry": 0.25}, "F5": {"Vzz_1e21_V_per_m2": 10.0, "asymmetry": 0.67}, "F6": {"Vzz_1e21_V_per_m2": -8.56, "asymmetry": 0.86}, "F7": {"Vzz_1e21_V_per_m2": 8.01, "asymmetry": 0.5}, "F8": {"Vzz_1e21_V_per_m2": 10.6, "asymmetry": 0.55}, "F9": {"Vzz_1e21_V_per_m2": 10.9, "asymmetry": 0.19}}}, "structure": {"cell": {"a": 7.083, "b": 7.427, "c": 7.994, "alpha": 93.86, "beta": 95.03, "gamma": 115.08}, "sites": [["Mn", "1a", 0, 0, 0], ["Mn", "2i", 0.1699, 0.3757, 0.7009], ["Mn", "2i", 0.2018, 0.8816, 0.6868], ["Mn", "2i", 0.3952, 0.2855, 0.3828], ["F", "2i", 0.0737, 0.2428, 0.9136], ["F", "2i", 0.0805, 0.7784, 0.4358], ["F", "2i", 0.1087, 0.1417, 0.2616], ["F", "2i", 0.0984, 0.5867, 0.7344], ["F", "2i", 0.2442, -0.0051, 0.9389], ["F", "2i", 0.2665, 0.1776, 0.6209], ["F", "2i", 0.3295, 0.5078, 0.4753], ["F", "2i", 0.4411, 0.5393, 0.7997], ["F", "2i", 0.4914, 0.9017, 0.6603]], "relaxed_in": "r²SCAN+U (U = 1.7 eV on Mn)", "starting_structure": "a calculated one from the Materials Project"}, "ground_state": {"method": "r²SCAN+U", "program": "dft", "energy_above_hull_meV_per_atom": 48, "magnetic_order": "ferromagnetic"}, "notes_on_the_results": {"notes": ["By Löwdin's projections, Mn1's d orbitals hold 4.87 electrons, and dxy + dx²−y² − (dxz + dyz)/2 − dz² is −0.32, with z along the axis of Vzz; Mn2's d orbitals hold 4.88 electrons, and dxy + dx²−y² − (dxz + dyz)/2 − dz² is −0.44, with z along the axis of Vzz; Mn3's d orbitals hold 5.12 electrons, and dxy + dx²−y² − (dxz + dyz)/2 − dz² is −0.01, with z along the axis of Vzz. These counts move charge from anions to cations, so they compare only between sites with like neighbours, and to about 0.03 electron. A positive imbalance makes Vzz more positive, but uneven p orbitals, which aren't counted, often outweigh it.", "Where the asymmetry is near 1, Vzz's sign and axis say little.", "The remaining notes are on the crystal's structure and ground state.", "The electrons with a U may settle in several states, and this is the lowest that a search found in this cell."]}, "run_times": {"this_property": ["r²SCAN+U single point with electric field gradients (25 atoms, 144 k-points, spin-polarised): 87 s on 16 vCPUs (AMD EPYC).", "r²SCAN+U single point (25 atoms, 144 k-points, spin-polarised): 2.1 min on 16 vCPUs (AMD EPYC).", "Together these used 58 vCPU-minutes."]}}